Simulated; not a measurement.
{"formula": "Na2NiSe2", "space_group": "Cmc2_1", "property": "refractive index and optical absorption", "method": {"name": "r²SCAN by independent particles, moved to HSE06's gap, without excitons, local fields, phonons or spin–orbit coupling", "program": "dft"}, "notes": ["The onsets share the error of HSE06's gap. In our tests on eight compounds of Cr, Fe, Co or Ni without moments, HSE06's gap was always wider than the measured one, by 0.5 to 2.3 eV, about as much as it lay above plain r²SCAN's.", "Coordinates of k are in the reciprocal axes of the conventional cell."], "caution": "Some of these results are doubtful; see the notes after them.", "values": {"refractive_index_at_long_wavelengths": 2.44, "electronic_permittivity": 5.95, "refractive_index_at_589_nm": 2.73, "refractive_index_at_589_nm_by_polarisation": {"along a": 3.13, "along b": 2.39, "along c": 2.63}, "birefringence_at_long_wavelengths": 0.542, "birefringence_at_589_nm": 0.74, "abbe_number": null, "onset_of_direct_absorption_at_1_per_μm_eV": 2.47, "onset_above_band_gap_eV": 0.54, "onset_of_direct_absorption_at_10_per_μm_eV": 2.69, "direct_absorption_at_589_nm_per_μm": 0, "efficiency_of_an_ideal_solar_cell_0.5_μm_thick_by_direct_absorption_percent": 9.6}, "structure": {"cell": {"a": 3.518, "b": 10.75, "c": 11.211}, "sites": [["Na", "4a", 0, 0.0661, 0], ["Na", "4a", 0, 0.3246, 0.2161], ["Ni", "4a", 0, 0.3672, 0.8747], ["Se", "4a", 0, 0.0499, 0.2613], ["Se", "4a", 0, 0.2151, 0.4887]], "relaxed_in": "r²SCAN", "starting_structure": "a calculated one, made by putting other elements into a structure from the Materials Project or the Crystallography Open Database and relaxing it with the learned potential PET-OMat"}, "ground_state": {"method": "r²SCAN", "program": "dft", "energy_above_hull_meV_per_atom": 19, "magnetic_order": "none"}, "notes_on_the_results": {"notes": ["The shift to HSE06's gap, of 1.41 eV, is probably set by d or f levels. It would then be false for the other transitions, and this spectrum far from the real one.", "Every transition is moved up by 1.41 eV, which makes the least direct gap 2.46 eV, as in HSE06. The band gap in HSE06 is 1.93 eV, and without phonons nothing is absorbed between the two.", "The transition across r²SCAN's least direct gap, at a point near k = (0.22, 0.25, 0), is weak: its Kane energy 2|p|²/m is 0.04 eV, as a mean over polarisations (0.03 along a, 0.08 along b and 0.00 along c). The first transition at that point whose mean Kane energy is 1 eV or more lies 1.23 eV higher.", "The polarisations' onsets lie close together: their spread, from where one reaches 1 per μm to where all do, is 0.06 eV.", "Up to 9 eV, the mean ε₂, smoothed by 0.1 eV, has 5 peaks, of which the lowest in energy and the most prominent are 5.1 at 3.1 eV, 10 at 3.8 eV, 5.1 at 5.1 eV and 5.8 at 6.6 eV.", "The mean index rises by 0.5095 from 656 to 486 nm, for an Abbe number of 3.4, which doesn't count, since the crystal absorbs at or near those wavelengths.", "Sunlight (AM1.5G) offers 16.2 mA/cm² above the band gap of 1.93 eV, of which a film 500 nm thick on a mirror, with no reflection at its front, absorbs 6.5 by direct transitions. With only the radiative loss of a perfect absorber with that gap, a film's efficiency would be 9.6%. With so indirect a gap a real film also absorbs with a phonon's help, as silicon does, and could be far more efficient. That is as uncertain as the absorption near the edge.", "The shift exceeds the gap that it corrects, so the strength of the absorption near the edge is uncertain.", "The remaining notes are on the crystal's structure and ground state.", "At its size, the gap in r²SCAN is typically 20 to 40% too narrow, by our tests, and can be under half the real one."], "on_the_method": {"known_error": "In our test on pyrite, in which so large a shift was set by d levels, this method put the edge of absorption over 1 eV too high."}}, "run_times": {"this_property": ["HSE06 single point with band energies, 2 runs (10 atoms, 96 k-points): 37 s (bands at 1 k-point) and 38 s (bands at 3 k-points) on 16 vCPUs (Intel Xeon).", "r²SCAN single point with independent-particle optics (10 atoms, 180 k-points, 90-point k-mesh for the optics, 119 bands, k·p interpolation between the k-points): 94 s on 4 vCPUs (Intel Xeon).", "r²SCAN single point with independent-particle optics (10 atoms, 180 k-points, 1 k-point for the optics, 25 empty bands): 1.8 min on 4 vCPUs (Intel Xeon).", "Together these used 33 vCPU-minutes."]}}